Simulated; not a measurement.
{"formula": "FeRu2O6", "space_group": "P4_2/mnm", "property": "magnetic moments under pressure", "method": {"name": "r²SCAN+U (U = 2.5 eV on Fe), from cells of slightly less and more volume with the shape and atoms relaxed, at 0 K", "program": "dft", "known_error": "In our tests of r²SCAN on three strongly magnetic metals, the net moment's fall with pressure was within 12% of the measured one in two of them, but three times too small in YFe₂, and in 29 crystals whose d ln m/d ln V was 1 or more, another meta-GGA found no magnetic order in half, and typically differed by a factor of two in the rest."}, "notes": ["The remaining notes are on the crystal's structure and ground state.", "r²SCAN+U can choose the wrong magnetic order, or give one to a crystal that really has none."], "caution": "The crystal's structure or ground state is in some doubt; see the notes after the results.", "values": {"log_moment_slope_with_log_volume": 0.83, "hydrostatic_bulk_modulus_GPa": 230}, "structure": {"cell": {"a": 4.544, "c": 9.163}, "sites": [["Fe", "2a", 0, 0, 0], ["Ru", "4e", 0, 0, 0.3309], ["O", "4f", 0.3111, 0.3111, 0], ["O", "8j", 0.3001, 0.3001, 0.3307]], "relaxed_in": "r²SCAN+U (U = 2.5 eV on Fe)", "starting_structure": "a guess, made by putting other elements into another crystal's structure, and relaxing or resizing it with learned potentials"}, "ground_state": {"method": "r²SCAN+U", "program": "dft", "energy_above_hull_meV_per_atom": 0, "magnetic_order": "antiferromagnetic"}, "notes_on_the_results": {"notes": ["With 2% less and more volume (steps of 0.02 in ln V), and the shape and atoms relaxed, in the same magnetic order, the pressure changes by +4.79 and −4.39 GPa, which is a bulk modulus of 230 GPa. Each 1% of volume changes a by 0.40% and c by 0.19%.", "The integral of the spin density's size, which is 0.87 μB per atom, changes by −1.78% when squeezed and by +1.55% when stretched, so d ln m/d ln V is 0.83.", "The remaining notes are on the crystal's structure and ground state.", "The crystal comes out as a metal with its U, which suits insulators: a U favours moments, and an order of charges or orbitals that would open a gap can be missed.", "The ground state leaves out spin–orbit coupling, which is strong on Ru, and can change or remove the moments, and with them the order and any gap."]}, "run_times": {"this_property": ["r²SCAN+U relaxation in a fixed cell, 5 runs (18 atoms, 486 k-points, spin-polarised): from 38 s to 1.9 min (both of those: 4 steps) on 16 vCPUs, summing to 5.4 min."]}}